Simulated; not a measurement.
{"formula": "HgCdTe2", "space_group": "P-4m2", "property": "barrier to an atom's migration", "of": {"atom": "Te", "mechanism": "interstitial", "path": "the easiest"}, "method": {"name": "HSE06 in a supercell, on paths from nudged elastic bands in the learned potential PET-MAD", "program": "The DFT code, with UPET 0.3.1 and ASE 3.30 for the paths", "known_error": "In our tests on 21 barriers of charged defects in insulators, nearly all of them vacancies, HSE06 missed the measured one by 0.16 eV on average and was too low in 17, where r²SCAN missed by 0.13 eV; none of those defects was neutral."}, "notes": ["The barrier is the least energy, above the lowest form of one isolated interstitial, at which the hops that were found join into an endless path. The energy to make the interstitial, its binding to other defects, and zero-point motion are left out.", "The supercell has 64 atoms and repeats every 13.1 Å, with the crystal's lattice held. The supercell is neutral, but its interstitial may pass charge to the crystal's bands, and a real one may be charged. The lattice is r²SCAN+rVV10's, and HSE06's own could give another barrier. Nothing is added to HSE06 for the dispersion forces that the ground state's method has.", "The potential's own values, the hops' lengths and the size corrections come from structures that the learned potential PET-MAD relaxed and DFT didn't. The potential was trained on r²SCAN.", "Each energy has its own size correction, for the strain between the defect and its periodic copies, which the potential finds in a cell of 320 atoms.", "HSE06 samples the supercell's whole zone with a mesh of 4 k-points.", "Fixed settings of the search for hops, unless a run says otherwise: BFGS relaxes the defect's forms to 0.015 eV/Å or for 150 steps, whichever comes first. A band starts with 5 to 9 images between its ends, and has springs of 1 eV/Å² and the improved tangent. FIRE moves it to 0.3 eV/Å or for 25 steps, and then, with its top image climbing and looser limits for the others, to 0.04 eV/Å or for 80 steps. A band that passes a resting place is split there. A top image that hasn't settled is then moved on its own, by BFGS. A hop is given up if its ends relax to other places, if over 0.12 eV/Å is left on its top image, or if an atom jumps over 2.2 Å between images. In a larger cell BFGS relaxes each form and saddle to 0.01 eV/Å or for 110 steps, with a saddle kept from moving along its band. Any band still running 120 minutes into the search is stopped, and so is any relaxation at 180 minutes.", "Fixed settings of DFT's correction of a hop: it takes up to 10 quasi-Newton steps, which start from the potential's force constants and move no atom over 0.2 Å. They end once the next is predicted to change the energy by under 0.02 eV, or 0.06 after the last that is allowed, and that change is added. A saddle whose first forces reach 0.15 eV/Å (rms) is also tested by a step off it, if any step is left. HSE06 takes its own such steps after the semilocal functional's, from that one's geometry and force constants wherever it has settled the cell.", "The values leave out spin–orbit coupling.", "The remaining notes are on the crystal's structure and ground state.", "The ground state's two gaps alone don't show whether spin–orbit coupling has inverted the bands.", "With spin–orbit coupling a gap in r²SCAN+rVV10 is usually too narrow, unless the bands are inverted, so it needn't be nearer the real one than the gap without."], "caution": "Some of these results are doubtful; see the notes after them.", "values": {"barrier_eV": 0.02, "path_crosses_the_crystal": "along a, or along a like direction in a separate row", "hops_calculated_in_DFT": [{"between": "form A and form A", "atoms_move_by_Å": [1.81, 1.55, 1.41], "saddle_above_the_lowest_form_eV": 0.02}], "energy_above_the_lowest_form_eV": {"form A": 0.0, "form C": 0.11, "form B": 0.18}, "size_correction_in_the_barrier_eV": -0.04, "by_the_learned_potential_alone": {"barrier_eV": 0.06, "energies_along_the_limiting_hop_without_size_correction_eV": [0.0, 0.04, 0.08, 0.1, 0.06, 0.03, 0.0], "limiting_hop_bows_by_Å": 0.1}}, "structure": {"cell": {"a": 4.615, "c": 6.511}, "sites": [["Hg", "1a", 0, 0, 0], ["Cd", "1c", 0.5, 0.5, 0.5], ["Te", "2g", 0, 0.5, 0.2511]], "relaxed_in": "r²SCAN+rVV10", "starting_structure": "an ordered model of a disordered alloy, made by putting other elements into a structure from the Materials Project or the Crystallography Open Database and relaxing it with the learned potential PET-OMat"}, "ground_state": {"method": "r²SCAN+rVV10", "program": "dft", "energy_above_hull_meV_per_atom": 5, "magnetic_order": "none"}, "notes_on_the_results": {"notes": ["As the potential relaxes it, without DFT, the interstitial can rest in several forms. Form A is a pair of Te atoms 2.81 Å apart, in place of one on a site of Te. Form B, which is 0.10 eV higher, is a pair of Te atoms 2.75 Å apart, in place of one on a site of Te. Form C, which is 0.08 eV higher, is at (0.33, 0.26, 0.04), with 1 Hg at 2.68 Å and 2 Cd at 3.41 to 3.86 Å. Form D, which is 0.18 eV higher, is a pair of Te atoms 2.70 Å apart, in place of one on a site of Te.", "The limiting hop is nearly flat, with its middle a little below its ends, so the barrier is the interstitial's own energy at those, above the lowest point of the path. For the saddle, DFT's energy is that of a structure which the potential relaxed and DFT didn't, since DFT's forces on it were already small.", "Where the potential has the limiting hop's saddle, the Te that moves farthest has 1 Hg at 2.68 Å and 4 Cd at 3.61 to 3.66 Å (of the other atoms the nearest is Te, at 2.93 Å). If its nearest Hg at the saddle had stayed where it is in the perfect crystal, it would be 1.96 Å away.", "For comparison, r²SCAN+rVV10 by the DFT code puts the limiting saddle 0.00 eV above the same form of the interstitial, with the same correction for the cell's size, where HSE06 has −0.02. The semilocal functional's forces were already small for the saddle, which it left as the potential had relaxed it.", "The interstitial and the saddle were both started with a spin, and ended with none.", "On the interstitial as r²SCAN+rVV10 had relaxed it, HSE06 found forces of 0.03 eV/Å (rms), so small that the gain from relaxing was only estimated. On the saddle as the potential had relaxed it, HSE06 found forces of 0.05 eV/Å (rms), so small that the gain from relaxing was only estimated.", "HSE06's barrier was sought only for the easiest path. In the semilocal functional, the easiest path takes 0.00 eV, and joining hops into one network in all three directions takes 0.37 eV, by a calculation that rests partly on structures which only the potential relaxed.", "For such a defect a potential can be much farther from DFT than for a simple ion in a salt. To the potential this lattice is squeezed, with a mean pressure of 0.8 GPa, which can shift its own values.", "In the supercell the potential has 0.10 eV for the saddle that limits its own easiest path, and on the same structures, with no atom moved, a second potential, PET-OMat, has 0.03 eV.", "The search follows a limited number of forms and hops, and can miss a lower path. Of 40 candidate hops, 12 were followed to a saddle.", "The remaining notes are on the crystal's structure and ground state.", "In r²SCAN+rVV10, a gap as narrow as this crystal's is often half the real one, or less."]}, "run_times": {"this_property": ["HSE06 single point (4 atoms, 64 k-points): 11 s on 16 vCPUs (AMD EPYC).", "HSE06 single point, 5 runs (65 atoms, 4 k-points, spin-polarised): 2.8 to 11 min each on 32 vCPUs, summing to 36 min.", "r²SCAN+rVV10 single point (4 atoms, 64 k-points): 5 s on 4 vCPUs (AMD EPYC).", "r²SCAN+rVV10 single point, 7 runs (65 atoms, 4 k-points, spin-polarised): 58 to 91 s each on 16 vCPUs (AMD EPYC), summing to 8.4 min.", "The learned potential PET-MAD, relaxations and nudged elastic bands for an interstitial's hops (65 atoms, at least 12 paths, minima and saddles relaxed again with 321 atoms): 12 min on 16 vCPUs (AMD EPYC).", "The learned potential PET-MAD, finite-difference Hessian to precondition DFT's steps, 4 runs (65 atoms): 40 to 43 s each on 4 vCPUs (AMD EPYC), summing to 2.7 min.", "Together these used 25 vCPU-hours."]}}